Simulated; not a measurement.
{"formula": "MoIrPt", "space_group": "Imm2", "property": "orbital make-up of the electronic states", "method": {"name": "r²SCAN, with Löwdin's projections of the states", "program": "our DFT code", "known_error": "In our tests on 61 crystals, our DFT code and VASP agreed within 0.05 eV on a centre and 1 point on a share nine times in ten, but another choice of orbitals often changes a share by 10 to 60% of itself, and typically moves a centre by 0.1 eV, or by 0.3 for an early metal's d and 0.7 for a metal's p."}, "notes": ["Our DFT code projects the states on free atoms' orbitals, made orthogonal by Löwdin's method, and our own script averages over energy, so counts and shares are approximate.", "A shell's centre is the mean energy of the middle 80% of its filled states, over all its element's atoms, and its marks are the means around their 10% and 90% points. Its count includes its share of the bonds, so a formally empty shell has one too.", "Energies are from the Fermi level, and states are counted down to −12 eV, or −17 for Mo 4d. A shell may have gaps between its marks, so its centre is a mean and needn't be a level. Weight in a distant band can pull a mark far out, and the centre too.", "Densities of states are of both spins, and are converged to about 5%, except beside narrow peaks and in dips. Those at the Fermi level are averaged over about 0.1 eV, so beside a steep edge they take in its tail.", "The rest of the states lies in shells that aren't named, such as most elements' outer s, or in no orbital, as between the atoms. Most metals' empty p shells aren't projected on, so their neighbours' counts and shares take in part of that weight.", "These states are calculated without spin–orbit coupling, which would split Ir 5d and Pt 5d."], "structure": {"cell": {"a": 2.744, "b": 3.895, "c": 8.35}, "sites": [["Mo", "2a", 0, 0, 0], ["Ir", "2a", 0, 0, 0.3449], ["Pt", "2a", 0, 0, 0.6715]], "relaxed_in": "r²SCAN", "starting_structure": "a calculated one from the Alexandria database"}, "values": {"filled_shells": {"Mo 4d": {"electrons_per_atom": 5.1, "centre_eV": -3.08, "lower_mark_eV": -6.3, "upper_mark_eV": -0.6}, "Ir 5d": {"electrons_per_atom": 7.9, "centre_eV": -3.27, "lower_mark_eV": -6.1, "upper_mark_eV": -0.8}, "Pt 5d": {"electrons_per_atom": 8.8, "centre_eV": -4.07, "lower_mark_eV": -6.3, "upper_mark_eV": -1.2}}, "states_at_the_fermi_level_per_eV_per_atom": 0.61, "mean_states_per_eV_per_atom_in_ranges_from_the_fermi_level": {"−1.5 to 0 eV": 0.99, "−0.3 to 0 eV": 0.88, "0 to 0.3 eV": 0.56, "0 to 1.5 eV": 0.61}, "shares_at_the_fermi_level_percent": {"Mo 4d": 40, "Ir 5d": 30, "Pt 5d": 20, "the rest": 10}, "states_at_the_fermi_level_per_eV_per_atom_of_its_element": {"Mo 4d": 0.73, "Ir 5d": 0.54, "Pt 5d": 0.36}}, "ground_state": {"method": "r²SCAN", "program": "our DFT code", "energy_above_hull_meV_per_atom": 66, "magnetic_order": "none"}, "notes_on_the_results": {"notes": ["Within 1.5 eV of the Fermi level the density of states, per eV and atom and averaged over about 0.1 eV, is highest (1.26) at −1.05 eV. Within 1.5 eV of the Fermi level it is lowest (0.56) at +0.15 eV.", "The remaining notes are on the crystal's structure and ground state.", "Spin–orbit coupling takes the ground state's density of states at the Fermi level from 0.61 to 0.73 per eV per atom."]}, "run_times": {"this_property": ["Our DFT code, r²SCAN single point with density of states (3 atoms, 14×14×14 k-mesh, 25×25×25 k-mesh for the density of states): 22 s on 16 vCPUs (AMD EPYC)."]}}